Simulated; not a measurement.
{"material": "amorphous SiO₂/largely crystalline HfO₂ with an oxide layer of 50% Ga and 50% Y", "family": "dipole layers between amorphous silica and largely crystalline hafnia", "design": {"dopant": "Ga", "codopant": "Y", "share": 50}, "added_cations_1e14_per_cm2": {"Ga": 3.63, "Y": 3.63}, "method": "Learned potentials made this structure. NEP89 quenched the two films, and PET-MAD relaxed them, and then, with every mass set to 25 u, melted the middle of the stack at 5000 K, held it at 3200 K for 4.5 ps, cooled it to 1400 K in 9 ps and then to 100 K, and relaxed it. r²SCAN at 500 eV (PAW, Γ point, dipole correction) then relaxed it for up to 12 steps, towards 0.12 eV/Å. Atoms tagged 0 stayed where the potentials put them, and those tagged 2 moved as one body. The undoped stacks' and crystalline oxides' values were calculated beforehand in the DFT code, with the same PAW files. A threshold shift is the vacuum step of a blank, which is the same stack with a layer of HfO₂, less this stack's.", "check_against_measurements": "This method missed its check: for six elements, differences between mean shifts were 0.32 V off, where 0.25 was allowed and predicting no change gives 0.44. That supports a large change's direction, and not its size. The other quantities are unchecked. No measured shift was compared for Ga. Measured with Y alone, in other stacks: −0.14 V for 0.1 nm of its oxide, and −0.22 V for 0.7 nm (Zheng et al., IEEE Transactions on Electron Devices, 2022).", "limits": "There is no silicon channel, gate metal or fixed charge, and the layer was put at the interface by hand. The potentials have no explicit long-range electrostatics. PET-MAD's energies favour large dipoles more than r²SCAN's do, so it probably exaggerates differences between layers. The slab's free faces can set its gap. The melt's height is fixed by an assumed volume for each oxide, which the added thickness mostly repeats.", "note": "This is one small glass. Its step scatters from glass to glass by 0.6 to 1.2 V, depending on the layer, so only the mean of many is a prediction. A state's shares are as the DFT code divides it among the atoms, and another division would give other shares.", "zero_of_the_shifts": "The blank only adds HfO₂ to HfO₂, which should shift nothing, yet its vacuum step lies 0.26 ± 0.05 V from that of the stack with no layer, for an unknown cause. So the zero of these shifts is unsure by about that much, and those from the blank were mostly more negative than the measured ones. This layer's mean shift is negative from the blank and positive from the stack with no layer, so the calculation doesn't show which way it moves a threshold.", "threshold_shift_of_all_cells_V": {"mean": -0.249, "standard_error": 0.071, "cells": 126, "mean_from_the_stack_with_no_layer": 0.009}, "r2SCAN": {"vacuum_step_hafnia_less_silica_eV": -1.975, "slab_gap_eV": 3.887, "highest_filled_state_shares": {"Si": 0.0, "O": 0.94, "Hf": 0.03, "Ga": 0.0, "Y": 0.02}, "lowest_empty_state_shares": {"Si": 0.0, "O": 0.43, "Hf": 0.53, "Ga": 0.01, "Y": 0.02}, "threshold_shift_V": 0.058, "largest_force_left_eV_per_angstrom": 0.735, "dopants": {"Ga": {"effective_coordination_number": 3.95, "oxygen_bond_angstrom": 1.846, "share_of_its_oxygens_on_Si": 0.54, "share_of_its_oxygens_on_Hf": 0.23}, "Y": {"effective_coordination_number": 4.96, "oxygen_bond_angstrom": 2.264, "share_of_its_oxygens_on_Si": 0.19, "share_of_its_oxygens_on_Hf": 0.69}}, "Si_O_Si_bridges": 43, "oxygens_on_one_Si": 10, "O_O_bonds": 0}, "structure_from_the_learned_potentials": {"cell_angstrom": [10.5, 10.5, 29.0], "elements": "Si Si O O Si O Si O O O O O Si O O O Si O O O O Si O O Si O O O O O Si O O O O O O Si O O Si O O O Si O O O O O O Si O Si O O O Si O Si Si O Si Si Si Si Si O Si O Si O O O O Hf O Hf O O Hf O O Hf Hf Hf O Hf Hf O Hf O O O O O O O O Hf Hf O O O Hf Hf O Hf O O O O O Hf O O Hf Hf O O O Hf O O O O O Hf O O O Hf Hf O O O O Hf Hf Hf O O O O O O O O O Ga Y Y O Ga O Ga Ga O Y Y O O O O", "tags": "11101100101010010100111100111001100011101110011100100000011110100000011022212222111112112111122221212221221222112112221111211121112221221121212111111111111111111111", "positions_angstrom": [[0.343, 8.282, 10.835], [0.011, 5.323, 11.062], [9.526, 7.898, 9.964], [8.092, 8.083, 7.851], [0.294, 3.028, 9.199], [8.096, 7.91, 13.296], [3.524, 4.917, 7.876], [3.116, 3.634, 6.932], [0.032, 9.055, 12.206], [4.098, 6.416, 5.384], [4.212, 4.852, 12.44], [0.769, 2.7, 5.955], [4.304, 7.792, 11.605], [2.774, 8.664, 6.354], [2.64, 6.227, 7.517], [7.529, 1.449, 9.894], [5.498, 5.743, 6.016], [0.498, 4.586, 9.7], [1.29, 6.825, 5.428], [4.812, 10.078, 5.948], [0.796, 6.719, 11.193], [4.624, 4.836, 10.777], [0.523, 4.5, 12.487], [2.916, 0.848, 10.455], [6.309, 0.128, 6.142], [5.06, 5.32, 7.523], [0.047, 4.623, 15.278], [4.573, 6.492, 10.693], [3.614, 4.534, 9.475], [6.863, 2.955, 7.586], [2.055, 2.389, 6.911], [5.034, 1.999, 9.048], [1.36, 9.164, 9.892], [10.346, 6.828, 7.77], [1.585, 2.335, 8.469], [8.13, 5.674, 8.864], [2.075, 2.424, 12.793], [7.001, 0.627, 11.224], [5.394, 0.482, 11.112], [6.619, 6.899, 5.96], [0.585, 2.677, 12.325], [0.145, 2.389, 10.753], [7.23, 7.037, 10.9], [3.594, 10.123, 8.383], [2.75, 7.057, 6.123], [8.908, 5.12, 11.24], [6.265, 4.58, 10.531], [7.632, 9.646, 11.339], [6.418, 1.572, 5.383], [9.166, 7.465, 5.528], [10.026, 2.209, 13.423], [3.431, 10.082, 6.777], [10.021, 4.987, 6.018], [7.791, 7.989, 6.243], [2.642, 0.963, 6.413], [6.151, 4.342, 5.409], [6.517, 0.387, 7.727], [0.814, 5.3, 14.05], [2.411, 5.054, 14.288], [2.835, 9.853, 9.803], [4.379, 1.552, 10.448], [9.66, 3.036, 7.938], [7.545, 5.547, 10.399], [9.029, 7.041, 8.69], [10.364, 6.546, 6.158], [6.956, 3.012, 5.952], [6.589, 1.735, 8.613], [8.534, 3.008, 5.556], [9.867, 3.431, 6.364], [7.264, 1.542, 12.499], [7.198, 8.216, 12.006], [7.341, 9.453, 5.69], [5.932, 7.263, 23.611], [8.325, 9.012, 21.603], [3.125, 0.262, 23.558], [5.813, 4.59, 18.799], [5.604, 2.012, 21.8], [9.742, 0.258, 22.089], [5.932, 0.263, 23.611], [3.075, 9.013, 21.601], [9.815, 8.768, 14.056], [8.73, 1.306, 17.599], [3.451, 1.256, 17.559], [2.777, 1.795, 19.4], [8.097, 1.63, 19.483], [7.076, 9.012, 23.188], [9.805, 7.216, 20.027], [1.726, 10.385, 16.907], [4.49, 7.262, 22.084], [4.783, 6.047, 17.799], [0.006, 9.126, 19.473], [6.506, 8.74, 17.349], [7.785, 5.426, 17.427], [5.604, 5.512, 21.799], [3.074, 2.013, 21.602], [0.683, 0.259, 23.614], [3.074, 5.515, 21.602], [2.227, 6.896, 19.565], [8.373, 3.763, 23.563], [8.706, 5.455, 19.261], [1.828, 5.509, 23.189], [5.932, 3.763, 23.613], [0.353, 9.011, 21.801], [1.025, 8.595, 17.886], [7.077, 5.511, 23.189], [1.828, 2.01, 23.189], [10.458, 5.566, 18.135], [7.077, 2.011, 23.189], [0.682, 3.76, 23.617], [3.123, 3.762, 23.557], [4.917, 8.513, 19.228], [4.568, 3.684, 19.959], [8.324, 2.013, 21.605], [3.366, 7.484, 18.101], [0.876, 1.539, 16.314], [3.124, 7.262, 23.56], [9.74, 7.26, 22.089], [4.491, 3.763, 22.085], [2.379, 6.375, 16.738], [2.152, 3.672, 18.812], [9.986, 3.983, 20.032], [1.247, 5.173, 19.65], [0.352, 5.51, 21.802], [6.754, 0.203, 19.272], [8.755, 9.036, 18.462], [6.942, 6.574, 19.574], [0.352, 2.01, 21.804], [4.918, 10.381, 18.049], [7.523, 3.606, 19.342], [1.435, 0.321, 18.991], [0.684, 7.26, 23.614], [1.829, 9.009, 23.188], [9.74, 3.76, 22.09], [4.268, 0.539, 19.899], [8.374, 7.262, 23.564], [8.374, 0.261, 23.562], [4.393, 2.904, 11.324], [6.927, 8.548, 19.512], [4.492, 0.264, 22.086], [8.018, 10.014, 16.711], [5.603, 9.013, 21.798], [9.592, 0.372, 20.068], [8.324, 5.514, 21.604], [4.483, 2.901, 14.734], [8.705, 10.462, 14.776], [6.177, 0.649, 16.505], [5.634, 8.276, 12.426], [0.32, 6.835, 14.114], [0.749, 9.247, 15.442], [5.986, 2.38, 15.778], [9.788, 2.849, 16.263], [0.289, 7.017, 16.48], [3.81, 8.899, 10.598], [8.371, 1.547, 13.853], [3.231, 7.552, 12.796], [3.741, 3.125, 13.073], [3.848, 6.168, 13.716], [5.452, 3.519, 17.158], [3.653, 4.613, 16.281], [6.798, 6.83, 16.182], [8.725, 8.09, 15.894], [3.528, 9.242, 17.041], [4.997, 6.005, 15.098], [7.74, 2.669, 15.187]]}, "structure_after_r2SCAN": {"cell_angstrom": [10.5, 10.5, 29.0], "elements": "Si Si O O Si O Si O O O O O Si O O O Si O O O O Si O O Si O O O O O Si O O O O O O Si O O Si O O O Si O O O O O O Si O Si O O O Si O Si Si O Si Si Si Si Si O Si O Si O O O O Hf O Hf O O Hf O O Hf Hf Hf O Hf Hf O Hf O O O O O O O O Hf Hf O O O Hf Hf O Hf O O O O O Hf O O Hf Hf O O O Hf O O O O O Hf O O O Hf Hf O O O O Hf Hf Hf O O O O O O O O O Ga Y Y O Ga O Ga Ga O Y Y O O O O", "tags": "11101100101010010100111100111001100011101110011100100000011110100000011022212222111112112111122221212221221222112112221111211121112221221121212111111111111111111111", "positions_angstrom": [[0.369, 8.223, 10.786], [-0.029, 5.278, 11.033], [9.519, 7.891, 9.957], [8.092, 8.083, 7.851], [0.281, 3.0, 9.176], [7.998, 7.742, 13.274], [3.524, 4.917, 7.876], [3.116, 3.634, 6.932], [0.02, 9.01, 12.127], [4.098, 6.416, 5.384], [4.26, 4.837, 12.456], [0.769, 2.7, 5.955], [4.241, 7.748, 11.619], [2.774, 8.664, 6.354], [2.64, 6.227, 7.517], [7.494, 1.432, 9.919], [5.498, 5.743, 6.016], [0.461, 4.551, 9.679], [1.29, 6.825, 5.428], [4.812, 10.078, 5.948], [0.787, 6.657, 11.156], [4.593, 4.812, 10.772], [0.467, 4.389, 12.408], [2.897, 0.834, 10.434], [6.309, 0.128, 6.142], [5.06, 5.32, 7.523], [-0.045, 4.429, 15.124], [4.501, 6.469, 10.686], [3.587, 4.529, 9.461], [6.863, 2.955, 7.586], [2.055, 2.389, 6.911], [5.025, 1.99, 9.029], [1.402, 9.092, 9.857], [10.346, 6.828, 7.77], [1.585, 2.335, 8.469], [8.13, 5.674, 8.864], [2.075, 2.362, 12.71], [6.956, 0.65, 11.273], [5.349, 0.543, 11.161], [6.619, 6.899, 5.96], [0.583, 2.562, 12.24], [0.12, 2.306, 10.678], [7.168, 7.061, 10.836], [3.594, 10.123, 8.383], [2.75, 7.057, 6.123], [8.87, 5.155, 11.242], [6.241, 4.584, 10.52], [7.538, 9.641, 11.433], [6.418, 1.572, 5.383], [9.166, 7.465, 5.528], [10.052, 2.012, 13.301], [3.431, 10.082, 6.777], [10.021, 4.987, 6.018], [7.791, 7.989, 6.243], [2.642, 0.963, 6.413], [6.151, 4.342, 5.409], [6.517, 0.387, 7.727], [0.763, 5.15, 13.952], [2.356, 4.875, 14.174], [2.855, 9.829, 9.804], [4.346, 1.564, 10.419], [9.66, 3.036, 7.938], [7.511, 5.56, 10.382], [9.029, 7.041, 8.69], [10.364, 6.546, 6.158], [6.956, 3.012, 5.952], [6.589, 1.735, 8.613], [8.534, 3.008, 5.556], [9.867, 3.431, 6.364], [7.253, 1.561, 12.537], [7.115, 8.171, 12.006], [7.341, 9.453, 5.69], [5.738, 6.774, 23.364], [8.13, 8.523, 21.356], [2.93, -0.227, 23.311], [5.518, 4.286, 18.758], [5.409, 1.524, 21.553], [9.547, -0.23, 21.842], [5.737, -0.226, 23.364], [2.881, 8.525, 21.354], [9.834, 8.704, 13.962], [8.741, 0.988, 17.439], [3.406, 0.994, 17.346], [2.731, 1.46, 19.188], [7.99, 1.245, 19.251], [6.882, 8.523, 22.941], [9.607, 6.706, 19.75], [1.632, 10.233, 16.699], [4.296, 6.774, 21.837], [4.198, 5.56, 18.018], [-0.059, 8.68, 19.221], [6.451, 8.423, 16.996], [7.931, 5.422, 17.028], [5.409, 5.023, 21.552], [2.88, 1.525, 21.355], [0.488, -0.23, 23.367], [2.88, 5.027, 21.355], [1.772, 6.701, 19.394], [8.178, 3.274, 23.316], [8.513, 5.036, 18.955], [1.634, 5.021, 22.942], [5.738, 3.275, 23.366], [0.158, 8.522, 21.554], [0.874, 8.331, 17.548], [6.883, 5.023, 22.942], [1.633, 1.521, 22.942], [10.329, 4.936, 17.855], [6.882, 1.522, 22.942], [0.488, 3.272, 23.37], [2.929, 3.273, 23.31], [4.819, 8.126, 18.875], [4.371, 3.06, 19.746], [8.13, 1.525, 21.358], [3.037, 7.228, 17.946], [0.859, 1.515, 16.34], [2.93, 6.774, 23.313], [9.546, 6.771, 21.842], [4.297, 3.274, 21.838], [2.125, 6.111, 16.563], [2.001, 3.334, 18.696], [9.796, 3.523, 19.786], [1.04, 4.81, 19.47], [0.158, 5.021, 21.555], [6.708, -0.213, 18.956], [8.679, 8.594, 18.222], [6.734, 6.106, 19.292], [0.157, 1.522, 21.557], [4.819, 10.041, 17.773], [7.344, 3.256, 18.981], [1.356, -0.042, 18.816], [0.49, 6.771, 23.367], [1.635, 8.52, 22.941], [9.546, 3.271, 21.843], [4.163, 0.089, 19.657], [8.179, 6.774, 23.316], [8.179, -0.228, 23.314], [4.333, 2.939, 11.258], [6.796, 8.103, 19.142], [4.297, -0.225, 21.839], [7.956, 9.8, 16.53], [5.408, 8.524, 21.551], [9.439, -0.109, 19.829], [8.13, 5.026, 21.357], [4.481, 2.779, 14.644], [8.602, 10.313, 14.627], [6.129, 0.463, 16.338], [5.565, 8.177, 12.479], [0.276, 6.686, 14.05], [0.71, 9.351, 15.176], [5.978, 2.228, 15.67], [9.788, 2.84, 16.463], [-0.037, 6.612, 16.392], [3.837, 8.912, 10.637], [8.414, 1.503, 13.86], [3.148, 7.502, 12.787], [3.713, 3.107, 13.027], [3.737, 6.112, 13.718], [5.382, 3.377, 17.017], [3.508, 4.371, 16.202], [6.926, 6.706, 15.616], [8.786, 7.965, 15.688], [3.357, 8.972, 16.852], [4.852, 5.924, 15.135], [7.775, 2.563, 15.236]]}, "run_times": ["melt and quench of 2 cells with the learned potential PET-MAD, 64 runs (164 atoms): 1,965 to 5,488 s each on 4 vCPUs (AMD EPYC, Intel Xeon).", "r²SCAN relaxation, 127 runs (164 atoms): 103 to 983 s each on 16 vCPUs (AMD EPYC, Intel Xeon).", "HSE06 single point, 4 runs (164 atoms): 441 to 606 s each on 16 vCPUs (AMD EPYC)."]}